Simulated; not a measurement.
{"formula": "Rb2AgLuCl6", "space_group": "Fm-3m", "property": "spin–orbit splittings at the band edges", "method": {"name": "r²SCAN with spin–orbit coupling", "program": "dft", "known_error": "In our tests on 11 semiconductors with no atom heavier than tellurium, r²SCAN's split-off energies were typically 5% under the measured ones (in Carrier and Wei, arXiv:cond-mat/0403409), while its gaps are usually too narrow, and its spin splittings have had only one test against measurement (Sakano et al., arXiv:1205.3005)."}, "notes": ["The bands, and so the gap, were made self-consistent with spin–orbit coupling, with no atom moved.", "The crystal has an inversion, which with time reversal keeps every level twofold, so no band's spins are split.", "The remaining notes are on the crystal's structure and ground state.", "r²SCAN+rVV10 puts Cu's and Ag's filled d levels too high, so such a compound's gap is typically 1 to 2 eV too narrow, and can close."], "structure": {"cell": {"a": 10.451}, "sites": [["Rb", "8c", 0.25, 0.25, 0.25], ["Ag", "4a", 0, 0, 0], ["Lu", "4b", 0.5, 0.5, 0.5], ["Cl", "24e", 0.2554, 0, 0]], "relaxed_in": "r²SCAN+rVV10", "starting_structure": "a calculated one from the Materials Project"}, "values": {"r²SCAN_gap_without_the_coupling_eV": 4.22, "r²SCAN_gap_with_the_coupling_eV": 4.17, "valence_top_at": "L", "conduction_bottom_at": "Γ", "valence_spin_splitting_meV": 0, "valence_spin_splitting_coefficient_α_eV_Å": 0, "conduction_spin_splitting_meV": 0, "conduction_spin_splitting_coefficient_α_eV_Å": 0}, "ground_state": {"method": "r²SCAN+rVV10", "program": "dft", "energy_above_hull_meV_per_atom": 6, "magnetic_order": "none"}, "notes_on_the_results": {"notes": ["Without the coupling, neither edge is a threefold level that lies clear of the other bands, so no split-off energy is given."]}, "run_times": {"this_property": ["r²SCAN single point, 2 runs (10 atoms): 6 s (3×3×3 k-mesh) and 11 s (5×5×5 k-mesh) on 4 vCPUs (Intel Xeon).", "r²SCAN single point with band energies, 3 runs (10 atoms, 3×3×3 k-mesh): from 6 s (bands at 5 k-points) to 8 s (bands at 21 k-points) on 4 vCPUs (Intel Xeon), summing to 21 s.", "r²SCAN+SOC single point with band energies (10 atoms, 3×3×3 k-mesh, with a search for the band edges over many further k-points): 8 s on 16 vCPUs (Intel Xeon).", "Together these used 4.7 vCPU-minutes."]}}